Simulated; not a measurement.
{"formula": "Mg2SnF6", "space_group": "P-31m", "property": "Seebeck coefficient against doping and temperature", "of": {"carriers": "holes"}, "method": {"name": "Boltzmann equation at a constant relaxation time, on HSE06's bands with spin–orbit coupling, as our own script fitted them to its levels and r²SCAN's", "program": "The DFT code and BoltzTraP2 26.3.1", "known_error": "In our only tests with gaps over 1 eV in r²SCAN, on three oxides and TiCoSb, whose gaps reach 2.2 eV, it fell short of all 14 measured coefficients, typically by a third."}, "notes": ["BoltzTraP2 interpolated the bands from 108 k-points that symmetry leaves distinct, and misses further points near the edges by about 1 meV.", "Each mass is that of one parabolic band with as many holes and the same conductivity or Seebeck coefficient.", "The values without an axis are for grains of all orientations side by side.", "While one sign of carrier conducts, the coefficient depends on how the relaxation time changes with energy, and not on its length. The second set of values has scattering in proportion to the density of states, which in doped crystals missed measurements by more, nearly always falling short, and sometimes had the wrong sign.", "Doping only moves the Fermi level in the static crystal's bands, which is crude at 10²¹ per cm³. Phonon drag and polarons are left out, and whether the crystal can be so doped or so heated isn't calculated.", "The remaining notes are on the crystal's structure and ground state.", "The gap of a halide in r²SCAN is typically 25 to 35% too narrow, by our tests."], "values": {"net_doping_per_cm3": [1e+18, 1e+19, 1e+20, 1e+21], "seebeck_coefficient_microvolt_per_K": {"300 K": [589, 392, 204, 80], "600 K": [700, 502, 308, 144], "900 K": [761, 563, 366, 182]}, "seebeck_coefficient_with_scattering_by_density_of_states_microvolt_per_K": {"300 K": [529, 332, 149, 14], "600 K": [621, 423, 229, 63], "900 K": [682, 484, 288, 112]}, "seebeck_coefficient_by_axis_microvolt_per_K": {"a": {"300 K": [589, 392, 204, 76], "600 K": [696, 499, 304, 139], "900 K": [757, 559, 362, 178]}, "c": {"300 K": [589, 392, 204, 85], "600 K": [704, 506, 313, 150], "900 K": [766, 568, 371, 187]}}, "conductivity_over_relaxation_time_1e18_per_ohm_m_s": {"300 K": [0.02, 0.2, 2.0, 16], "600 K": [0.017, 0.17, 1.7, 15], "900 K": [0.014, 0.14, 1.4, 12]}, "conductivity_over_relaxation_time_by_axis_1e18_per_ohm_m_s": {"a": {"300 K": [0.018, 0.18, 1.8, 14], "600 K": [0.015, 0.15, 1.5, 12], "900 K": [0.012, 0.12, 1.2, 11]}, "c": {"300 K": [0.025, 0.25, 2.4, 21], "600 K": [0.022, 0.22, 2.1, 19], "900 K": [0.018, 0.18, 1.8, 16]}}, "fermi_level_below_the_valence_band_top_eV": {"300 K": [-0.11, -0.05, 0.02, 0.14], "600 K": [-0.29, -0.17, -0.04, 0.11], "900 K": [-0.49, -0.32, -0.13, 0.07]}, "conductivity_mass_in_electron_masses": {"300 K": [1.4, 1.4, 1.4, 1.7], "600 K": [1.6, 1.6, 1.7, 1.9], "900 K": [2.0, 2.0, 2.0, 2.3]}, "seebeck_mass_in_electron_masses": {"300 K": [2.1, 2.1, 2.1, 2.8], "600 K": [2.5, 2.5, 2.5, 2.9], "900 K": [2.6, 2.6, 2.7, 2.7]}, "highest_power_factor_over_relaxation_time_1e10_W_per_m_K2_s": {"300 K": 10, "600 K": 30, "900 K": 41}, "doping_at_that_power_factor_per_cm3": {"300 K": 1e+21, "600 K": 1e+21, "900 K": 1e+21}, "seebeck_coefficient_at_that_power_factor_microvolt_per_K": {"300 K": 80, "600 K": 144, "900 K": 182}, "with_a_coefficient_of_at_least_100_microvolt_per_K": {"highest_power_factor_over_relaxation_time_1e10_W_per_m_K2_s": {"300 K": 9.8}, "doping_at_that_power_factor_per_cm3": {"300 K": 5e+20}, "seebeck_coefficient_at_that_power_factor_microvolt_per_K": {"300 K": 100}}, "gap_of_these_bands_eV": 5.44}, "structure": {"cell": {"a": 5.255, "c": 5.095}, "sites": [["Mg", "2c", "1/3", "2/3", 0], ["Sn", "1b", 0, 0, 0.5], ["F", "6k", 0.3669, 0, 0.2109]], "relaxed_in": "r²SCAN", "starting_structure": "a calculated one from the Alexandria database"}, "ground_state": {"method": "r²SCAN", "program": "dft", "energy_above_hull_meV_per_atom": 66, "magnetic_order": "none"}, "notes_on_the_results": {"notes": ["The bands are r²SCAN's, corrected by a fit to HSE06's own levels at 43 k-points. Near the edges the fit misses a point that is left out of it by about 1 meV, on average.", "The bands have a gap of 5.44 eV, against a gap of 4.60 eV in r²SCAN with spin–orbit coupling.", "Within 0.3 eV of their top, the valence bands have maxima at a point near k = (0.67, −0.33, 0.18) (2 valleys) and at A (one valley, 0.15 eV lower). Here k is in the reciprocal axes of the conventional cell. Valleys with a barrier of under 15 meV between them count as one.", "The highest power factor is sought among the dopings of 10¹⁷ to 10²¹ per cm³ that give the coefficient the carriers' own sign, and leave the Fermi level within 0.5 eV of the gap. At 300, 600 and 900 K it is still rising at one of those limits. At 300 K its coefficient is under 100 μV/K in size, so the carriers' own conduction of heat would leave a poor thermoelectric."]}, "run_times": {"this_property": ["r²SCAN+SOC single point with band energies, 2 runs (9 atoms, 96 k-points): 9 s (bands at 52 k-points) and 12 s (bands at 92 k-points) on 16 vCPUs (AMD EPYC).", "r²SCAN+SOC single point with band energies (9 atoms, 96 k-points, bands at 13 k-points): 14 s on 4 vCPUs (Intel Xeon).", "Gaussian-process model of a hybrid's correction to the bands, 3 runs: 1 s each on 4 vCPUs (AMD EPYC), summing to 3 s.", "HSE06+SOC single point with band energies, 2 runs (9 atoms, 4×4×4 k-mesh, light settings): 49 s (bands at 12 k-points) and 66 s (bands at 18 k-points) on 16 vCPUs (AMD EPYC).", "BoltzTraP2, band interpolation and Boltzmann transport (9 atoms, 3 bands, 108 irreducible k-points): 3 s on 4 vCPUs (AMD EPYC).", "BoltzTraP2, band interpolation and search for valleys (9 atoms, 3 bands, 108 irreducible k-points): 2 s on 4 vCPUs (AMD EPYC).", "Together these used 38 vCPU-minutes."]}}